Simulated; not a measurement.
{"formula": "Sc4C", "space_group": "P-3m1", "property": "surface energy and work function", "of": {"face": "(1 0 -1 2)", "terminations": ["Sc, with C at 1.40 Å and Sc at 2.54 Å beneath it as cut", "Sc, with Sc at 0.54 Å, Sc at 1.41 Å and Sc at 2.54 Å beneath it as cut"]}, "method": {"name": "r²SCAN on a slab", "program": "dft", "known_error": "In our r²SCAN tests on four faces of Fe and Ni, work functions were 0.25 to 1.0 eV too low, and Fe's mean surface energy matched measurement; other magnets' are untested."}, "notes": ["The slab was started in the crystal's magnetic order, and no other was tried at the face.", "The surface stress is rough: in our test on one face of a metal, it went from 0.8 to 1.9 N/m with the mesh and the thickness.", "The moments are sizes, for each element's outermost atoms, however deep those lie. Each is within a sphere whose radius is about 0.4 of its atom's shortest bond, so a change in that bond at the face changes the value by that alone.", "The cut isn't flat, but goes round some atoms.", "The cut breaks 33.8 Sc–Sc (3.11 to 3.28 Å) and 4.8 Sc–C (2.26 Å) bonds per nm², for the two new faces together.", "The slab's two sides differ, so its energy and stress are their means, and any pair of numbers is in the order of the terminations.", "The slab is bare and stoichiometric. A learned potential (PET-OMat) chose its cut and starting positions, from which r²SCAN relaxed it, with its middle held. A reconstruction may have been missed, and no other thickness was tried.", "The remaining notes are on the crystal's structure and ground state.", "r²SCAN can give a metal moments that are too large, or that the real one lacks, and can choose the wrong order."], "caution": "The crystal's structure or ground state is in some doubt; see the notes after the results.", "structure": {"cell": {"a": 3.283, "c": 11.263}, "sites": [["Sc", "2d", "1/3", "2/3", 0.1095], ["Sc", "2d", "1/3", "2/3", 0.3867], ["C", "1a", 0, 0, 0]], "relaxed_in": "r²SCAN", "starting_structure": "a calculated one from the Alexandria database", "slab": {"atoms": 25, "thickness_A": 12.7, "surface_cell": {"a": 3.28, "b": 12.62, "gamma": 90.0}}}, "values": {"mean_surface_energy_J_per_m2": 1.66, "work_function_eV": [3.39, 3.09], "mean_tensile_surface_stress_averaged_over_directions_N_per_m": 0.9, "outer_atoms_move_out_from_slab_middle_A": [{"Sc": -0.02}, {"Sc": -0.49}], "moment_within_spheres_of_topmost_atoms_μB": [{"Sc": 0.13}, {"Sc": 0.22}], "their_moment_within_spheres_in_the_crystal_μB": [{"Sc": 0.01}, {"Sc": 0.46}]}, "ground_state": {"method": "r²SCAN", "program": "dft", "energy_above_hull_meV_per_atom": 86, "magnetic_order": "ferromagnetic", "kind_of_order_is_decided_in_this_method": false}, "notes_on_the_results": {"notes": ["Another cut of this face gives 1.56 J/m².", "The remaining notes are on the crystal's structure and ground state.", "The magnetic order is undecided, since the lowest states are too close to rank with confidence."]}, "run_times": {"this_property": ["The learned potential PET-OMat, first guess at the structure, which DFT may not use (5 atoms): 10 s on 4 vCPUs (AMD EPYC).", "The learned potential PET-OMat, screening and relaxations of candidate slabs, 4 runs (at most 96 atoms): from 46 s (1 face) to 3.1 min (14 faces) on 16 vCPUs (AMD EPYC), summing to 5.9 min.", "r²SCAN relaxation in a fixed cell, 4 runs (spin-polarised, cell with vacuum): from 2.1 min (25 atoms, 33 k-points, 5 steps) to 6.4 min (50 atoms, 18 k-points, 6 steps) on 16 vCPUs, summing to 14 min.", "r²SCAN single point, 8 runs (spin-polarised): from 52 s (5 atoms, 1,955 k-points) to 6.7 min (50 atoms, 45 k-points, cell with vacuum) on 16 vCPUs, summing to 20 min.", "Together these used 11 vCPU-hours.", "These runs were for 4 cuts of its faces together."]}}